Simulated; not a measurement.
{"formula": "HfTi2Pt4Sb4", "space_group": "I-42m", "property": "piezoelectric response", "method": {"name": "r²SCAN, from the Berry phases and stresses of strained cells, the Born charges and the vibrations at Γ, at 0 K", "program": "dft", "known_error": "In our tests of r²SCAN on three crystals like wurtzite, d₃₃ was 2 to 20% from the measured one, and a soft crystal's coefficients, or those whose electrons' and atoms' parts largely cancel, can be much further off."}, "notes": ["The coefficients are the independent ones of one domain, in Voigt's notation, with x along a and y in the plane of a and b. e is for a held strain, and d for a free crystal. Both change sign in the inverted crystal.", "The values leave out spin–orbit coupling.", "The remaining notes are on the crystal's structure and ground state.", "With spin–orbit coupling a gap in r²SCAN is usually too narrow, so it needn't be nearer the real one than the gap without."], "caution": "The crystal's structure or ground state is in some doubt; see the notes after the results.", "structure": {"cell": {"a": 6.268, "c": 12.271}, "sites": [["Hf", "2a", 0, 0, 0], ["Ti", "4d", 0, 0.5, 0.25], ["Pt", "8i", 0.2362, 0.2362, 0.1336], ["Sb", "4c", 0, 0.5, 0], ["Sb", "4e", 0, 0, 0.2663]], "relaxed_in": "r²SCAN", "starting_structure": "a calculated one from the Open Quantum Materials Database"}, "values": {"largest_longitudinal_e_C_per_m2": 0.21, "largest_longitudinal_d_pC_per_N": 1.7, "largest_shear_d_pC_per_N": 3.4, "size_of_hydrostatic_d_pC_per_N": 0.0, "largest_longitudinal_g_mV_m_per_N": 9.5, "largest_thickness_coupling_k2_percent": 0.1, "largest_shear_thickness_coupling_k2_percent": 0.4, "largest_clamped_film_e31f_C_per_m2": 0.21, "largest_harvesting_figure_GPa": 0.25, "e_C_per_m2": {"e14": -0.2, "e36": -0.15}, "d_pC_per_N": {"d14": -3.4, "d36": -2.2}, "elastic_constants_GPa": {"C11": 185, "C12": 107, "C13": 106, "C33": 176, "C44": 58.4, "C66": 68.2}}, "ground_state": {"method": "r²SCAN", "program": "dft", "energy_above_hull_meV_per_atom": 8, "magnetic_order": "none"}, "notes_on_the_results": {"notes": ["The longitudinal e is largest in size along (x, y, z) = (0.58, 0.58, 0.58), at −0.21 C/m². Of that, −0.07 comes from the electrons with the atoms held, and −0.14 from the atoms' shifts, to which the vibration at 182 cm⁻¹ (68% Sb, 17% Hf and 14% Pt, by kinetic energy) gives −0.16.", "A plate's most nearly longitudinal thickness vibration has a coupling k² of up to 0.1%, with the plate's normal along (x, y, z) = (0.57, 0.57, 0.59). Along it, the static permittivity with the cell held is 20.7, and the stiffness against stretching is 213 GPa. A shear thickness vibration's k² is up to 0.4%, with the normal along the lattice's [110]. Its motion is along (x, y, z) = (0.00, 0.00, 1.00), with an e of 0.20 C/m² in size and a stiffness at zero field of 58.4 GPa. The static permittivity along that normal is 21.1.", "In a film that its substrate holds in the plane, the transverse coefficient e₃₁,f, which is the charge on its faces for a stretch in the plane, is up to 0.21 C/m² in size, with the film's normal along (x, y, z) = (0.58, 0.58, 0.57). With that normal, e₃₁,f is +0.21 C/m² for a stretch along (x, y, z) = (−0.40, −0.40, 0.82), against +0.18 for one across that. Of the +0.21, +0.08 comes from the electrons with the atoms held, and +0.13 from the atoms' shifts, to which the vibration at 182 cm⁻¹ (68% Sb, 17% Hf and 14% Pt, by kinetic energy) gives +0.22. The harvesting figure e₃₁,f²/ε is up to 0.25 GPa, with the normal along (x, y, z) = (0.58, 0.58, 0.57), where the film's relative permittivity is 20.7.", "In size, the largest longitudinal d is 1.7 pC/N, along (x, y, z) = (0.58, 0.58, 0.58). The largest voltage coefficient g of a plate with electrodes on its faces, which is d over the free crystal's permittivity, both along its normal, is 9.5 mV m/N, along (x, y, z) = (0.57, 0.57, 0.58). The largest shear coefficient of any cut is 3.4 pC/N in size, with the field along a, and the shear in the plane normal to the field. The crystal isn't polar, so an equal pressure on all sides gives no polarisation.", "The remaining notes are on the crystal's structure and ground state.", "Without spin–orbit coupling, a narrow gap in r²SCAN of a compound of Sb, Te, Hg or Tl can be too wide as well as too narrow."]}, "run_times": {"this_property": ["r²SCAN DFPT Γ-point phonons, permittivity and Born charges with their ground state (11 atoms, 5×5×5 k-mesh, further k-points of its own for the field's response): 85 s on 16 vCPUs (AMD EPYC).", "r²SCAN single point with Berry-phase polarisation, 5 runs (11 atoms, 6×6×6 k-mesh): 39 to 75 s each on 4 vCPUs (AMD EPYC), summing to 4.9 min.", "Together these used 42 vCPU-minutes."]}}